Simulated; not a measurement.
{"formula": "NbCrPd6", "space_group": "P4/mmm", "property": "phonon-limited electrical resistivity", "method": {"name": "An attempt at harmonic phonons and their coupling to each spin's electrons by linear response in PBEsol, without spin–orbit coupling, and then at the Boltzmann equation with the spins held as they came out, whose result our own script scales to the converged plasma energies", "program": "dft"}, "notes": ["Its metals are perfectly ordered here, and a real alloy of them may not be. The resistivity is the ordered model's. Scattering by disorder is left out, and can far outweigh the phonons', so the disordered alloy's may be many times higher.", "Magnons and disorder of the spins are left out. They add to the resistivity and mix the two spins' currents, the more so the nearer the ordering temperature is, which isn't calculated here.", "These numbers are for spins that are held in order, which can itself make directions differ. If the real crystal orders only below 300 K, or not at all, then at 300 K its current isn't polarised, and any disordered moments may scatter more than the phonons do.", "It's in PBEsol since we don't run r²SCAN's linear response on magnets.", "The remaining notes are on the crystal's structure and ground state.", "r²SCAN can give a metal moments that are too large, or that the real one lacks, and can choose the wrong order."], "caution": "Some of these results are doubtful; see the notes after them.", "structure": {"cell": {"a": 3.925, "c": 7.833}, "sites": [["Nb", "1a", 0, 0, 0], ["Cr", "1b", 0, 0, 0.5], ["Pd", "1c", 0.5, 0.5, 0], ["Pd", "1d", 0.5, 0.5, 0.5], ["Pd", "4i", 0, 0.5, 0.2452]], "relaxed_in": "r²SCAN", "starting_structure": "a calculated one from the Alexandria database"}, "values": {"resistivity_300K_microohm_cm": null}, "ground_state": {"method": "r²SCAN", "program": "dft", "energy_above_hull_meV_per_atom": 0, "magnetic_order": "antiferromagnetic"}, "notes_on_the_results": {"notes": ["No value is given. Its Fermi surface has features that are too fine for the mesh. There were 2 runs, in which the phonons' mesh, the k-points and the Fermi surface's mesh stood for supercells of the following widths. At 14, 28 and 84 Å, the Fermi surface wasn't well resolved. At 14, 28 and 112 Å, the same happened. No larger mesh was tried, by our limits on a calculation's memory and time.", "The run's numbers follow all the same. They may be far off.", "The DFT code relaxed the crystal again in PBEsol, starting from the ground state's magnetic order, where its volume is 2.7% smaller. The moments within its atoms' spheres are 10% below the ground state's. Linear response gave its harmonic phonons and their coupling to each spin's electrons, on a mesh that stands for a supercell 14 Å wide.", "With the spins held as they came out, the Boltzmann equation gives a perfect crystal 29.8 μΩ cm from phonons at 300 K, as the inverse of its mean conductivity. It is 23.9 in the plane of a and b, and 59.8 along c. The mean free path, weighted by the current, is 9.34 nm.", "Carriers, in PBEsol: those of each spin have a plasma energy of 1.86 eV and 0.29 states per eV per atom, with λ = 0.22 and λ_tr = 0.23. λ_tr counts each collision by how much it turns the current.", "The two spins conduct alike along every direction, so the current isn't polarised.", "By Drude's formula, the resistivity is scaled from the plasma energies on the Fermi surface's mesh to the converged ones. On half as many points along each axis of that mesh, it differs by up to 4%. For a spin that carries much of the current, the density of states on the mesh for the Fermi surface is 12% above the converged one, so λ is probably about as much too high. These numbers are from the run at 14, 28 and 112 Å. The phonons were calculated directly at none of the wavevectors that would double the magnetic cell, so an instability there could be missed."], "on_the_method": {"known_error": "It leaves out magnons and disorder of the spins, and in our tests it gave 0.24 to 0.79 times the measured resistivities of seven magnets that are ordered at 300 K, and Fe's current a polarisation of 21%, against 77% measured in a film (arXiv:2412.20531). Those runs had passed the checks that this one failed."}}, "run_times": {"this_property": ["PBEsol single point (16 atoms, 32 k-points, spin-polarised): 48 s on 4 vCPUs (Intel Xeon).", "PBEsol single point (16 atoms, 392 k-points, spin-polarised): 26 s on 16 vCPUs (Intel Xeon).", "PBEsol relaxation (16 atoms, 147 k-points, spin-polarised, 6 steps): 20 s on 16 vCPUs (Intel Xeon).", "PBEsol DFPT electron–phonon coupling with its ground state and Boltzmann resistivity, 2 runs (16 atoms, 72 k-points, 9-point q-mesh, spin-polarised): 3.3 h (4,608-point fine k- and q-mesh) and 3.4 h (1,944-point fine k- and q-mesh) on 60 vCPUs (Intel Xeon).", "Together these used 399 vCPU-hours."]}}